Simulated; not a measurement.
{"formula": "NbFeRuPt", "space_group": "Pmmm", "property": "optical response and colour of a metal", "method": {"name": "r²SCAN", "program": "dft", "known_error": "In our tests on 21 metals, its reflectance near 633 nm missed the measured one by 4 percentage points in the median, but by 19 to 28 in copper, TiN and AuAl₂, and in an earlier test by 38 in VN."}, "notes": ["The spectrum is that of independent particles, without local fields or spin–orbit coupling. The free electrons' damping isn't calculated, but taken as 0.1 eV. The transitions between bands are smeared by 0.1 eV, and their lifetimes, which would smooth peaks and dips, are left out.", "A reflectance is a flat surface's at normal incidence, and the colour is that of its mirror reflection in daylight. They and ε are means over polarisations. The film is free-standing and has that mean ε, and the sunlight is AM1.5G. The sphere is far smaller than the wavelength, and a value for a range is a mean over photon energy.", "These are the figures of the magnetic order that is given, and can change much with that order. The plasma energy and colour can be far off if the moments are false.", "The lowest plasmon is taken as the first energy at which ε₁ rises through zero with an ε₂ under 2, or under 5 if that zero is sharp. The strongest peak of energy loss can lie far higher. Over 8 eV ε₁ often grazes zero, so the plasmon can be many eV wide, and another zero could have counted. Its energy hasn't been tested against measurement.", "The remaining notes are on the crystal's structure and ground state.", "r²SCAN puts the magnetic metals Cr, Fe and Co too low in energy beside many of their compounds, so one that has been made can seem unstable, most of all where that element is among its competing phases.", "r²SCAN can give a metal moments that are too large, or that the real one lacks, and can choose the wrong order."], "structure": {"cell": {"a": 3.723, "b": 3.83, "c": 4.089}, "sites": [["Nb", "1a", 0, 0, 0], ["Fe", "1g", 0, 0.5, 0.5], ["Ru", "1f", 0.5, 0.5, 0], ["Pt", "1d", 0.5, 0, 0.5]], "relaxed_in": "r²SCAN", "starting_structure": "a calculated one from the Alexandria database"}, "values": {"unscreened_plasma_energy_of_free_electrons_eV": 4.91, "least_unscreened_plasma_energy_over_polarisations_eV": 4.84, "polarisation_of_plasmon_and_onset": "none, as they are those of the mean ε", "lowest_plasmon_eV": 12.89, "interband_onset_eV": null, "reflectance_percent": {"450 nm": 64, "550 nm": 64, "633 nm": 62, "650 nm": 61}, "permittivity_at_633_nm": {"ε1": 12, "ε2": 41}, "interband_ε2": {"0.5 eV": 28, "0.75 eV": 28, "1 eV": 31, "1.25 eV": 33, "1.5 eV": 38, "2 eV": 41, "3 eV": 26, "5 eV": 9.3}, "colour_CIELAB": {"L*": 84, "a*": -1, "b*": 0, "C*": 1}, "sunlight_absorbed_by_an_opaque_piece_percent": 38, "daylight_through_a_10_nm_film_percent": 9, "width_of_hyperbolic_range_eV": 0.0, "absorption_of_a_small_sphere_in_water_um2_per_um3": {"400 to 700 nm": 7.6, "700 to 1350 nm": 2.9}, "mean_interband_ε2_from_800_to_2500_nm": 31}, "ground_state": {"method": "r²SCAN", "program": "dft", "energy_above_hull_meV_per_atom": 55, "magnetic_order": "ferromagnetic"}, "notes_on_the_results": {"notes": ["The free electrons' plasma energy is 4.91 eV (4.9 along a, 4.8 along b and 5.0 along c). The mean ε₁ first rises through zero at 0.75 eV, but with an ε₂ of 33 that is too damped to count as a plasmon. The lowest zero that is sharp, or has little loss, is the plasmon at 12.89 eV.", "Up to 8 eV, the mean ε₂ of the transitions between bands has a local peak of 41 at 2.2 eV. It is already over 1 at 0.3 eV, the lowest energy that is looked at, so no onset is given. A clear window, in which it stays under 1 just above the plasmon, is looked for only where the plasmon lies under 5 eV.", "At 633 nm, depending on the polarisation, it reflects 62% along a, 60% along b and 62% along c, a contrast of 2 points.", "The absorption of a small sphere of it in water has no strong, clear peak between 0.5 and 5 eV, but rises to 50 μm² per μm³ by 5 eV. The sphere's plasmon needs ε₁ near −3.5 and a small ε₂.", "From 2.24 eV to 2.47 eV, ε₁ is negative for one polarisation and positive for another, and that is the widest of several such stretches. But to count as hyperbolic it has to be larger in size than ε₂ in both, and no such range is 0.05 eV wide. Within that stretch it comes nearest at 2.39 eV, where ε is −1.8 + 46i along a, 1.3 + 41i along b and −0.82 + 31i along c."]}, "run_times": {"this_property": ["r²SCAN single point with independent-particle optics (4 atoms, 3,640 k-points, 1,820-point k-mesh for the optics, 73 bands, k·p interpolation between the k-points, spin-polarised): 50 s on 16 vCPUs (AMD EPYC)."]}}